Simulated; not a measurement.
{"step": "CoCp(CO)2* → Co(cyclo[CCHCHCHCH])(CO)2* + H*", "covered_by": "Cl*, 10 in the cell, or 6.4 a nm²", "abbreviations": {"Cp": "cyclopentadienyl, C5H5"}, "face": "CoSi(100)", "about": "Part of a network of reactions for the thermal atomic layer deposition of CoSi on itself. The slab was cut from the crystal at rev-vdW-DF2's lattice (a = 4.419 Å), and is 7.5 Å thick, with its lowest 50% of atoms held and Co and Si outermost. In rev-vdW-DF2 it had the lowest surface energy, by only 1 to 3%, of 29 endings of 6 low-index faces that aren't polar, each in its smallest cell, at chemical potentials midway between those of the film's equilibria with its two neighbouring solids. In rev-vdW-DF2's tests of this slab with Cl, CO and an adatom, a finer k-mesh than the energies' moved an energy of adsorption by up to 0.008 eV (0.5%), a wider cell (where the site was the same) by 0.005 eV (0.3%), and more held layers by 0.01 eV (0.7%), where the percentages are of those energies' mean size. The clean slab has no moment in rev-vdW-DF2, but r²SCAN+rVV10 has a magnetic state that is 20 meV an atom lower, which isn't used.", "method": "Plane-wave PAW DFT in our DFT code. rev-vdW-DF2 made the structures and vibrations, from starts that learned potentials proposed, and r²SCAN+rVV10, optB88-vdW and RPBE are single points on those structures. optB88-vdW is close kin to rev-vdW-DF2, so their agreement shows little. RPBE has no dispersion, so it binds large fragments too weakly, to the slab and to each other. A star marks what is adsorbed. Energies are electronic, with no zero-point energy unless they say so. PET-MAD ran with D3 dispersion. The slab is Co64Si64, with its lowest 64 atoms held, in a cell of 1.56 nm² by 25 Å, with a dipole correction. Its k-mesh is 2×2 shifted for structures and 2×2 shifted for energies, which are extrapolated from a Gaussian smearing of 0.2 eV. Each energy had a search for lower electronic states. rev-vdW-DF2's also tested for a magnet, and the other methods have spin only where it found one. In a bond or a structure the slab's atoms are marked (s) and the layer's (l), and z is from the slab's highest atom under the layer alone. Atoms count as bonded within 1.22 times the sum of their covalent radii plus 0.1 Å, and hollows of different stacking aren't told apart. Wavenumbers are with the slab held still, so by the reduced mass the stretch of a bond to one of its atoms is too low, by up to about half where that atom is much the lighter. The layer is held still too, so the stretch of a heavy atom's bond to one of its light atoms can be several times too low. The layer's copies are spectators, and whatever the equation names is added to them. Every structure has that same count, which stay whole on the slab but are arranged anew, and its energy is taken against the layer alone, as its own search arranged it, which needn't be the lowest way. What is added can squeeze the spectators into the rest of a small cell, which can cost more than on a wide face at this coverage. Only a metal atom that is added, bare or in a complex, may bond to spectators, and not if one of its ligands is their like. Any other bond to one counts as another species, and so as another step. Whether such a layer would form, or last at a process's temperature, isn't tested here. Each reactant and product is at its lowest found, in a cell of its own with the whole layer. But CoCp(CO)2* was sought by landing the free molecule, so a lower form may lie behind a barrier. A path may pass through such a form, and the values still count from the given one.", "the_layer_alone_in_rev-vdW-DF2": {"copies_by_their_bonds": {"Cl to 1 Co and 1 Si": 6, "Cl to 1 Co": 2, "Cl to 1 Si": 2}}, "search": "The learned potential PET-MAD began 18 scans and 40 guesses with the bonds half made, tried tops in 64 further arrangements of the spectators, and refined the lowest. DFT tried 3 of its lowest paths, and a lower one may exist. Moves between sites, of the spectators too, are taken to be faster than the step.", "known_errors": ["Against 15 barriers of small molecules on Ru, Rh, Ir and NiAl, derived from measurements (three are those of functionals that match molecular beams, one of them RPBE), the mean absolute error was 0.41 eV (46% of the mean size) in rev-vdW-DF2, 0.50 (55%) in r²SCAN+rVV10, 0.35 (39%) in optB88-vdW and 0.16 (18%) in RPBE. On average rev-vdW-DF2 put the 7 from the gas 0.56 eV (77%) too low, the 5 splittings on the surface 0.29 eV (31%) too low and the 3 recombinations 0.28 eV (22%) too high. In rev-vdW-DF2, 29 differences between them of over 0.2 eV (0.87 on average) were 58% off, and 86% had the right sign. So rev-vdW-DF2 missed our pass mark (0.2 eV and 25%, with differences under 50% off and 85% right in sign). RPBE met it. Trends between faces are barely tested. No measured case had a halogen, a precursor or a large ligand, or was on Mo or a silicide.", "In all 26 whole reactions that were checked against tabulated enthalpies (of metal halides, carbonyls and RuO₄), all four methods put the way from the gaseous precursor to the film too far uphill, by a mean 1.6 to 1.9 eV a molecule (47% to 57% of the mean size). Their spread doesn't show this error, and how it's shared among the steps is unknown.", "That check is of clean faces. Among spectators only two values were checked, water's binding among O on Ru and CO's barrier to burning among O on Rh (with 0.44 of a layer, against the measured 0.5), and the mean absolute error was 0.18 eV (20% of the mean size) in rev-vdW-DF2, 0.33 (37%) in r²SCAN+rVV10, 0.18 (21%) in optB88-vdW and 0.27 (30%) in RPBE. These are too few for a pass.", "A lower arrangement may exist. A fragment that is no step's reactant has seldom had such a start.", "Of 161 random states and tops on covered faces, a search twice as long from another seed found one lower by over 0.1 eV for 29 (18%), by 1.12 eV at most, and only a higher one for 25. It found one for 1 of the 2 that had none.", "In 14 random cases with no spin in the narrower cells, VASP's r²SCAN+rVV10 gave the saddles' heights over their two ends within 0.008 eV of this program's on average (1.0% of their mean size), and 0.04 eV at worst."], "outcome": "The top is a saddle that was converged on DFT's forces, with a negative curvature along its mode. DFT relaxations from its two sides gave the structures before and after it. Those could stop at 0.05 eV/Å, so either may be a shelf and no true minimum.", "top_above_the_reactants_eV": {"covered": {"rev-vdW-DF2": 0.78, "r²SCAN+rVV10": 0.77, "optB88-vdW": 0.99, "RPBE": 1.02, "range": "0.25 eV, 28% of their mean size (0.22 eV without RPBE)"}, "clean": {"rev-vdW-DF2": 0.12, "r²SCAN+rVV10": 0.07, "optB88-vdW": 0.24, "RPBE": 0.34}}, "top_above_the_free_molecule_eV": {"covered": {"rev-vdW-DF2": -0.56, "r²SCAN+rVV10": -0.8, "optB88-vdW": -0.51, "RPBE": 1.96, "range": "2.76 eV, 288% of their mean size (0.29 eV without RPBE)", "signs": "differ, but only by RPBE's"}, "clean": {"rev-vdW-DF2": -2.1, "r²SCAN+rVV10": -2.43, "optB88-vdW": -2.03, "RPBE": -0.45}}, "rise_of_the_top_from_the_clean_face_eV": {"rev-vdW-DF2": 1.54, "r²SCAN+rVV10": 1.63, "optB88-vdW": 1.52, "RPBE": 2.41, "range": "0.89 eV, 50% of their mean size (0.11 eV without RPBE)", "signs": "agree"}, "rates": {"about": "By transition-state theory, at kT/h over the highest in free energy of the top and the two sides, with no tunnelling, diffusion or count of equivalent paths. Where two fragments meet, a constant is per site, and is to be multiplied by both coverages. The adsorbate's atoms vibrate harmonically on a rigid slab, with imaginary modes and those under 50 cm⁻¹ raised to that, which understates the entropy of what is loosely bound. They leave out the layer's own vibrations and the entropy of its arrangements. The products apart have no energy here, so no rise to them is counted.", "°C": [200, 300, 400], "forward": {"rev-vdW-DF2_zero_point_change_to_the_top_eV": -0.17, "rev-vdW-DF2_prefactor_over_the_top_at_300_°C_per_s": "3.2e+12", "log10_rate_constant_per_s": {"rev-vdW-DF2": [5.9, 7.1, 8.0], "r²SCAN+rVV10": [6.0, 7.2, 8.0], "optB88-vdW": [3.7, 5.3, 6.4], "RPBE": [3.4, 5.0, 6.2], "range": [2.6, 2.2, 1.8], "range_without_RPBE": [2.3, 1.9, 1.6]}}, "from_the_gas": {"about": "Of an ideal gas that is trapped at every collision, and then either leaves or takes this step, on 15 sites a nm². It assumes a free way to where the path begins, which may be a ready hole in the layer, so the real chance may be orders of magnitude lower.", "collisions_per_site_and_s_at_10_Pa": [6000.0, 5500.0, 5000.0], "log10_chance_per_collision_if_the_way_in_is_free": {"rev-vdW-DF2": [-0.2, -1.0, -1.6], "r²SCAN+rVV10": [0.0, 0.0, -0.2], "optB88-vdW": [-0.5, -1.4, -2.0], "RPBE": [-26.7, -23.1, -20.5], "range": [26.7, 23.1, 20.3], "range_without_RPBE": [0.5, 1.4, 1.8]}}}, "in_rev-vdW-DF2": {"apart": {"CoCp(CO)2*": "Co to 1 Co and 1 Si; C to 1 Co"}, "along_the_path": {"before": {"eV_against_the_top_on_the_structures_mesh": -0.52, "parting_C6–H7_Å": 1.08, "bonded": "Co to 1 Co and 1 Si; C to 1 Co"}, "top": {"eV_against_the_top_on_the_structures_mesh": 0.0, "parting_C6–H7_Å": 1.58, "bonded": "Co to 1 Co and 1 Si; C to 1 Co and 1 Si; H to 1 Co; C to 1 Co"}, "after": {"eV_against_the_top_on_the_structures_mesh": -0.28, "parting_C6–H7_Å": 2.8, "bonded": "Co to 1 Co and 1 Si; C to 1 Co and 1 Si; H to 2 Co; C to 1 Co"}}, "at_the_top": {"bonds_to_the_slab_Å": {"Co1–Si(s)": [2.34], "Co1–Co(s)": [2.57], "C6–Co(s)": [1.99], "C6–Si(s)": [2.26], "H7–Co(s)": [1.5], "C12–Co(s)": [1.85]}, "own_bonds_Å": {"Co1–C2": 2.09, "Co1–C4": 2.09, "C2–C4": 1.41, "Co1–C6": 2.19, "C4–C6": 1.46, "Co1–C8": 2.12, "C6–C8": 1.45, "Co1–C10": 2.06, "C2–C10": 1.43, "C8–C10": 1.43, "Co1–C12": 1.98, "C12–O13": 1.18, "Co1–C14": 1.75, "C14–O15": 1.15}, "bader_charge_e": -0.27, "bader_charges_e": {"Co1": 0.5, "C2": -0.07, "C4": -0.1, "C6": -0.33, "C8": -0.09, "C10": -0.08, "C12": 0.76, "O13": -1.08, "C14": 0.94, "O15": -1.1}, "work_function_eV": {"the_layer_alone": 6.02, "with_it": 5.36}, "moment_of_the_cell_μB": 0.94, "wavenumbers_cm-1": "594i 78 89 97 107 131 146 180 215 233 240 356 356 377 393 420 439 473 499 526 540 571 596 806 816 824 830 881 920 993 1029 1051 1104 1163 1272 1329 1385 1394 1837 1946 2005 3125 3137 3153 3181", "to_the_nearest_spectators_Å": ["H5–Cl(l) 2.39", "H7–Cl(l) 2.68", "C14–Cl(l) 3.24"], "structure_Å": "Co1 0.00 0.00 1.92; C2 1.35 0.04 3.52; H3 1.35 0.80 4.29; C4 2.05 0.09 2.29; H5 2.69 0.91 1.98; C6 1.83 -1.14 1.52; H7 3.22 -1.83 1.18; C8 0.87 -1.89 2.31; H9 0.44 -2.85 2.02; C10 0.58 -1.17 3.51; H11 -0.11 -1.50 4.28; C12 -0.17 1.95 1.62; O13 -0.10 2.84 2.39; C14 -1.69 -0.01 2.38; O15 -2.75 0.07 2.81; Si(s) 0.52 -0.70 -0.26; Co(s) -0.38 1.48 -0.15; Co(s) 2.67 -1.63 -0.20; Cl(l) 4.83 1.92 1.64; Cl(l) 2.97 -4.39 1.92; Cl(l) -3.09 -2.85 1.70"}}, "notes": ["In RPBE the reactant lies above the free molecule at this structure, so barriers and rates from that state mean little there."], "doubts": ["The barrier to getting through the layer from the gas has no estimate here, and may be what limits this step.", "Some of these results are doubtful; see the notes after them."], "notes_on_the_results": {"doubts": ["CoCp(CO)2*, with the layer, moves an atom of the slab by about 1.14 Å, so it doesn't simply lie on the face as that was cut.", "CoCp(CO)2* has a moment, but r²SCAN+rVV10 would make the whole slab a magnet. So that method ran without spin, and its energy includes rev-vdW-DF2's change with spin, of -0.01 eV.", "The top has a moment, but r²SCAN+rVV10 would make the whole slab a magnet. So that method ran without spin, and its energy includes rev-vdW-DF2's change with spin, of -0.02 eV."]}, "run_times": ["a search for a fragment's layers with the learned potential PET-MAD (152 atoms): 6,152 s on 16 vCPUs (AMD EPYC).", "anneals by molecular dynamics, and relaxations with a learned potential, and not DFT (138 atoms): 116 s on one shared H100.", "relaxations with a learned potential, and not DFT (138 atoms): 2 s on one shared H100.", "rev-vdW-DF2 relaxation of a slab in our DFT code, 4 runs (138 atoms): 131 to 196 s each on 16 vCPUs (AMD EPYC).", "rev-vdW-DF2 single point on a slab in our DFT code, with a search for lower electronic states, 4 runs (138 to 153 atoms): 52 to 2,013 s each on 16 vCPUs (AMD EPYC, Intel Xeon).", "a search for a fragment's poses with the learned potential PET-MAD (143 atoms): 3,022 s on 16 vCPUs (AMD EPYC).", "a search for a step's saddles with the learned potential PET-MAD, 2 runs (143 to 153 atoms): 1,720 to 2,032 s each on 16 vCPUs (AMD EPYC).", "a search for a fragment's poses among spectators with the learned potential PET-MAD (153 atoms): 2,489 s on 16 vCPUs (Intel Xeon).", "rev-vdW-DF2 search for a saddle and its ends in our DFT code, with the learned potential PET-MAD choosing the steps (153 atoms): 6,200 s on 16 vCPUs (Intel Xeon).", "r²SCAN+rVV10 single point on a slab in our DFT code, with a search for lower electronic states, 2 runs (138 to 153 atoms): 262 to 284 s each on 16 vCPUs (AMD EPYC).", "optB88-vdW single point on a slab in our DFT code, with a search for lower electronic states, 2 runs (138 to 153 atoms): 83 to 2,423 s each on 16 vCPUs (AMD EPYC, Intel Xeon).", "RPBE single point on a slab in our DFT code, with a search for lower electronic states, 2 runs (138 to 153 atoms): 59 to 566 s each on 16 vCPUs (AMD EPYC).", "rev-vdW-DF2 force constants of an adsorbate by finite differences in our DFT code, 3 runs (153 atoms): 1,797 to 4,333 s each on 16 vCPUs (AMD EPYC, Intel Xeon)."]}